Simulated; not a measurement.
{"material": "amorphous Hf₀.₇Ga₀.₃O₁.₈₅ on In₂AsP", "family": "amorphous insulators on silicon, germanium and other cubic channels", "design": {"channel": "In2AsP", "host": "Hf", "guest": "Ga", "share": 0.3, "nitrogen": 0}, "what": "one periodic stack of amorphous Hf₀.₇Ga₀.₃O₁.₈₅ and In₂AsP(001), with two interfaces", "formula": "Ga16Hf37In48As20O110P20", "method": "A stack is periodic, with two abrupt interfaces on In₂AsP(001), and has no native oxide, interlayer, hydrogen or fixed charge. Both of the channel's faces end in In. The insulator has just enough extra anions to take the electrons of the faces' cut bonds. The channel is an unstrained, ordered cell of eight atoms, and not a random alloy. The insulator was melted and quenched between the faces by the learned potential PET-MAD, with every mass set to 25 u, under restraints that keep the channel whole, its back bonds free of anions, the anions apart and the film unpolarised. Then r²SCAN relaxed it for up to about eight steps at one k-point, with the channel's inner planes held, and lined up the two sides by the potentials at their atoms. The insulator's edges are medians over 6 cells of the glass alone, which PET-MAD quenched and r²SCAN relaxed. They are from PBE0 with 1/ε∞ of exact exchange, in one snapshot of PET-MAD's zero-point and 300 K vibrations. The channel's edges are HSE06's at r²SCAN's lattice, with the valence edge raised as spin–orbit coupling raises r²SCAN's. The code is our DFT code, but for the channel's lattice and spin–orbit shift and the glass's ε∞, which are VASP's.", "check_against_measurements": {"summary": "This method failed its check, against internal photoemission from one group on 12 channels and photoemission from seven groups on silicon. Between channels, a change in the insulator's conduction edge over the channel's valence edge was 0.68 eV off (root mean square), where 0.5 was allowed and predicting no change gives 0.70. A change of insulator was 0.69 eV off for electrons, against 0.64, and 0.87 for holes, against 0.92. Without silica, both were about twice as far off as predicting no change. Against internal photoemission, the conduction edges of insulators other than silica lay 0.5 eV too low on silicon, on average, and 0.5 eV too high on germanium. Barriers for holes were 0.7 eV too high on average, and Al₂O₃'s and HfO₂'s on silicon 0.9 to 2.3 eV too high. Nine of the alloy channels weren't compared, SiGe among them. The channel's gap, which the barrier for electrons subtracts, is unchecked, as are the density, the permittivity and the bonds.", "properties": {}}, "caveats": ["The potential feels no long-range field, and it sets where the ions near the interface end up, and so the interface's dipole. Melting eight pairs again in r²SCAN moved their mean barriers by up to 0.7 eV, and the standard errors leave that out.", "A stack has a gap if r²SCAN gives it over 0.3 eV at its one k-point. The others are averaged in, and the mean is unsound if they are the majority.", "By our own rule, a cell is partly crystallised if its cations' strongest Bragg peak is over half a perfect crystal's. Glassy ones have 0.15 to 0.4 of it, and some lie between.", "The hybrid's gaps of these glasses can miss those of real films by about 2 eV either way. Silica's is 9.9 eV against a measured 8.9 (Afanas'ev and Stesmans, 2000)."], "this_stack": {"electron_barrier_ev": 2.865, "hole_barrier_ev": 2.36, "r2scan_gap_at_one_k_point_ev": 1.576}, "mean_of_all_stacks": {"electron_barrier_ev": 2.627, "hole_barrier_ev": 2.598, "percent_with_a_gap": 100.0}, "partly_crystallised": false, "strongest_bragg_peak_of_the_cations": 0.147, "mean_atom_of_the_channel_faces": {"bonds_to_insulator_anions": 2.312, "bonds_to_insulator_cations": 0.25, "bonds_along_the_face": 0.0, "share_with_under_four_bonds": 0.0}, "largest_force_left_ev_angstrom": 0.067, "quench_ps": 14.7, "structure_from_learned_potential": {"lattice_angstrom": [[12.012, 0.0, 0.0], [0.0, 12.012, 0.0], [0.0, 0.0, 31.687]], "sites_fractional": [["In", 0.9844, 0.9607, 0.4818], ["In", 0.2941, 0.2949, 0.4712], ["In", 0.032, 0.4805, 0.4896], ["In", 0.2176, 0.7414, 0.487], ["In", 0.5294, 0.0118, 0.4723], ["In", 0.7467, 0.2364, 0.4592], ["In", 0.5339, 0.5091, 0.458], ["In", 0.7621, 0.7541, 0.4768], ["P", 0.1338, 0.3803, 0.4296], ["As", 0.3798, 0.1263, 0.4291], ["P", 0.1249, 0.8702, 0.4315], ["As", 0.3731, 0.6402, 0.4326], ["P", 0.64, 0.3717, 0.4145], ["As", 0.8899, 0.1064, 0.4248], ["P", 0.6324, 0.8715, 0.4272], ["As", 0.8878, 0.616, 0.4325], ["In", 0.0068, 0.2497, 0.3803], ["In", 0.2445, 0.0, 0.3816], ["In", 0.0015, 0.7465, 0.3813], ["In", 0.2519, 0.51, 0.3805], ["In", 0.5013, 0.2468, 0.3769], ["In", 0.7471, 0.9994, 0.378], ["In", 0.5039, 0.7537, 0.38], ["In", 0.7615, 0.5146, 0.3773], ["P", 0.125, 0.125, 0.3317], ["As", 0.375, 0.375, 0.3317], ["P", 0.125, 0.625, 0.3317], ["As", 0.375, 0.875, 0.3317], ["P", 0.625, 0.125, 0.3317], ["As", 0.875, 0.375, 0.3317], ["P", 0.625, 0.625, 0.3317], ["As", 0.875, 0.875, 0.3317], ["In", 0.004, 0.0, 0.2843], ["In", 0.246, 0.25, 0.2843], ["In", 0.004, 0.5, 0.2843], ["In", 0.246, 0.75, 0.2843], ["In", 0.504, 0.0, 0.2843], ["In", 0.746, 0.25, 0.2843], ["In", 0.504, 0.5, 0.2843], ["In", 0.746, 0.75, 0.2843], ["P", 0.125, 0.375, 0.2369], ["As", 0.375, 0.125, 0.2369], ["P", 0.125, 0.875, 0.2369], ["As", 0.375, 0.625, 0.2369], ["P", 0.625, 0.375, 0.2369], ["As", 0.875, 0.125, 0.2369], ["P", 0.625, 0.875, 0.2369], ["As", 0.875, 0.625, 0.2369], ["In", 0.004, 0.25, 0.1895], ["In", 0.246, 0.0, 0.1895], ["In", 0.004, 0.75, 0.1895], ["In", 0.246, 0.5, 0.1895], ["In", 0.504, 0.25, 0.1895], ["In", 0.746, 0.0, 0.1895], ["In", 0.504, 0.75, 0.1895], ["In", 0.746, 0.5, 0.1895], ["P", 0.125, 0.125, 0.1421], ["As", 0.375, 0.375, 0.1421], ["P", 0.125, 0.625, 0.1421], ["As", 0.375, 0.875, 0.1421], ["P", 0.625, 0.125, 0.1421], ["As", 0.875, 0.375, 0.1421], ["P", 0.625, 0.625, 0.1421], ["As", 0.875, 0.875, 0.1421], ["In", 0.0037, 0.0003, 0.0968], ["In", 0.2445, 0.2512, 0.0953], ["In", 0.0028, 0.5022, 0.0944], ["In", 0.2499, 0.7424, 0.0947], ["In", 0.5104, 0.9972, 0.0934], ["In", 0.7432, 0.2514, 0.0955], ["In", 0.4995, 0.5028, 0.092], ["In", 0.7437, 0.7513, 0.0934], ["P", 0.1205, 0.3752, 0.047], ["As", 0.3698, 0.1182, 0.0518], ["P", 0.1197, 0.8673, 0.0511], ["As", 0.3659, 0.6244, 0.0403], ["P", 0.6188, 0.3658, 0.0472], ["As", 0.8676, 0.1175, 0.0492], ["P", 0.6291, 0.875, 0.0419], ["As", 0.8729, 0.6237, 0.045], ["In", 0.0196, 0.2204, 0.0084], ["In", 0.2496, 0.9783, 0.0061], ["In", 0.9823, 0.7759, 0.0026], ["In", 0.2434, 0.4792, 0.9945], ["In", 0.4813, 0.2448, 0.0013], ["In", 0.7596, 0.9938, 0.9937], ["In", 0.4999, 0.754, 0.9941], ["In", 0.7288, 0.5031, 0.0034], ["O", 0.9125, 0.9772, 0.6008], ["Hf", 0.7525, 0.8577, 0.7025], ["O", 0.0949, 0.6359, 0.5105], ["O", 0.2156, 0.0979, 0.5527], ["Ga", 0.7102, 0.2902, 0.7114], ["Hf", 0.1279, 0.014, 0.8248], ["O", 0.3875, 0.8936, 0.9775], ["O", 0.7293, 0.2094, 0.7591], ["Ga", 0.4426, 0.993, 0.9387], ["O", 0.8058, 0.1664, 0.5807], ["O", 0.8707, 0.7185, 0.5862], ["O", 0.9884, 0.7247, 0.864], ["O", 0.7465, 0.7432, 0.9192], ["O", 0.8819, 0.8866, 0.9676], ["Hf", 0.1878, 0.2686, 0.5793], ["O", 0.1591, 0.986, 0.762], ["O", 0.7337, 0.2441, 0.8823], ["Hf", 0.7667, 0.4519, 0.5445], ["O", 0.206, 0.2653, 0.8976], ["O", 0.6553, 0.12, 0.4961], ["O", 0.1656, 0.4995, 0.9365], ["O", 0.1804, 0.9318, 0.617], ["Hf", 0.0709, 0.2207, 0.7092], ["Hf", 0.1052, 0.6246, 0.9009], ["Hf", 0.9766, 0.9765, 0.7381], ["O", 0.2967, 0.0859, 0.8388], ["Hf", 0.5785, 0.9985, 0.637], ["O", 0.1607, 0.3465, 0.7354], ["Hf", 0.8052, 0.9783, 0.8162], ["O", 0.6081, 0.6687, 0.8611], ["O", 0.1738, 0.9537, 0.9411], ["Ga", 0.9934, 0.6497, 0.5603], ["O", 0.4646, 0.5468, 0.9062], ["O", 0.1626, 0.1323, 0.9912], ["O", 0.1598, 0.521, 0.8491], ["O", 0.5555, 0.3009, 0.9417], ["Hf", 0.2102, 0.4284, 0.6765], ["O", 0.5553, 0.2809, 0.7037], ["O", 0.587, 0.5726, 0.653], ["O", 0.3623, 0.1704, 0.7555], ["O", 0.3178, 0.1716, 0.617], ["O", 0.3398, 0.3295, 0.6888], ["O", 0.7009, 0.5631, 0.5844], ["Hf", 0.8264, 0.4918, 0.7733], ["O", 0.3806, 0.902, 0.8869], ["Hf", 0.7602, 0.645, 0.6355], ["O", 0.5092, 0.7411, 0.5851], ["O", 0.2896, 0.7833, 0.5462], ["O", 0.5793, 0.9794, 0.9018], ["O", 0.3323, 0.9253, 0.7052], ["O", 0.5747, 0.8895, 0.6854], ["O", 0.0219, 0.7315, 0.9406], ["O", 0.8335, 0.6925, 0.779], ["Hf", 0.4576, 0.2413, 0.6533], ["O", 0.7254, 0.4449, 0.7218], ["O", 0.822, 0.5571, 0.8387], ["Ga", 0.6336, 0.8318, 0.8884], ["O", 0.9899, 0.0959, 0.5242], ["O", 0.998, 0.1965, 0.9427], ["O", 0.6577, 0.9865, 0.5788], ["Ga", 0.1684, 0.8011, 0.5822], ["O", 0.8116, 0.2667, 0.6668], ["O", 0.0931, 0.3331, 0.817], ["O", 0.6346, 0.455, 0.8711], ["O", 0.8713, 0.9748, 0.884], ["O", 0.6357, 0.824, 0.759], ["O", 0.6389, 0.3305, 0.5473], ["Hf", 0.9363, 0.2455, 0.549], ["Hf", 0.2928, 0.0235, 0.6538], ["O", 0.6501, 0.553, 0.5047], ["O", 0.1614, 0.879, 0.8515], ["Ga", 0.3003, 0.0349, 0.7491], ["O", 0.5429, 0.329, 0.7984], ["O", 0.4517, 0.0768, 0.6709], ["O", 0.4139, 0.9634, 0.6039], ["O", 0.3016, 0.3139, 0.5373], ["Hf", 0.6092, 0.5665, 0.7167], ["Hf", 0.6804, 0.7174, 0.8052], ["O", 0.3368, 0.5534, 0.6571], ["O", 0.7353, 0.0206, 0.667], ["O", 0.4761, 0.1826, 0.5496], ["Hf", 0.0952, 0.3837, 0.8793], ["O", 0.0014, 0.5435, 0.7846], ["Hf", 0.6168, 0.1575, 0.9172], ["Ga", 0.3476, 0.2041, 0.8742], ["Hf", 0.6696, 0.2214, 0.816], ["O", 0.5438, 0.0911, 0.9705], ["O", 0.5274, 0.8353, 0.8389], ["O", 0.7252, 0.6875, 0.6994], ["O", 0.0736, 0.3371, 0.5365], ["O", 0.9736, 0.9505, 0.8028], ["O", 0.8538, 0.8798, 0.5108], ["O", 0.8704, 0.3736, 0.588], ["O", 0.2188, 0.551, 0.7286], ["Ga", 0.5913, 0.6433, 0.5518], ["O", 0.9401, 0.3023, 0.8705], ["O", 0.5929, 0.1646, 0.6218], ["O", 0.2087, 0.3936, 0.6165], ["Hf", 0.6345, 0.5935, 0.9175], ["Ga", 0.8997, 0.3889, 0.6461], ["O", 0.7621, 0.4883, 0.9368], ["O", 0.0409, 0.3495, 0.668], ["O", 0.8676, 0.5341, 0.6534], ["Hf", 0.4702, 0.9977, 0.8395], ["Hf", 0.7906, 0.8639, 0.5731], ["O", 0.4123, 0.6105, 0.8268], ["O", 0.6474, 0.5667, 0.781], ["O", 0.3685, 0.3719, 0.9751], ["Hf", 0.1697, 0.4626, 0.7844], ["O", 0.8408, 0.3257, 0.5048], ["O", 0.6818, 0.767, 0.5346], ["Hf", 0.4676, 0.3606, 0.5481], ["O", 0.9198, 0.3616, 0.751], ["Ga", 0.3607, 0.5877, 0.7139], ["O", 0.6022, 0.6056, 0.9806], ["Ga", 0.4619, 0.5282, 0.6226], ["Hf", 0.1579, 0.1225, 0.9281], ["Hf", 0.9406, 0.2666, 0.8008], ["O", 0.4432, 0.3827, 0.4853], ["O", 0.7676, 0.1064, 0.9425], ["O", 0.4676, 0.4831, 0.7292], ["O", 0.9208, 0.8578, 0.7017], ["O", 0.8464, 0.1392, 0.8285], ["Hf", 0.0693, 0.02, 0.5751], ["O", 0.9657, 0.0917, 0.6874], ["Hf", 0.8898, 0.8185, 0.9068], ["Ga", 0.3675, 0.0782, 0.5614], ["O", 0.3319, 0.4125, 0.7926], ["Ga", 0.4433, 0.4017, 0.9267], ["O", 0.6421, 0.0488, 0.8193], ["O", 0.0152, 0.1513, 0.7643], ["O", 0.739, 0.8191, 0.6346], ["Ga", 0.94, 0.6524, 0.8183], ["O", 0.5067, 0.1598, 0.8644], ["O", 0.5278, 0.7536, 0.9261], ["O", 0.1939, 0.1199, 0.6898], ["Hf", 0.8536, 0.1055, 0.64], ["O", 0.9097, 0.54, 0.5318], ["O", 0.4747, 0.5309, 0.5631], ["O", 0.1015, 0.677, 0.5988], ["O", 0.0371, 0.1822, 0.5999], ["O", 0.7899, 0.3617, 0.8147], ["Ga", 0.4259, 0.8463, 0.5619], ["O", 0.0798, 0.8806, 0.5407], ["O", 0.417, 0.9563, 0.7807], ["O", 0.3983, 0.3554, 0.8735], ["Hf", 0.4266, 0.7151, 0.874], ["Hf", 0.479, 0.8574, 0.7334], ["O", 0.4647, 0.3707, 0.6137], ["O", 0.0565, 0.0973, 0.8743], ["Hf", 0.4215, 0.3195, 0.7498], ["O", 0.4581, 0.6976, 0.7259], ["O", 0.8085, 0.9723, 0.7525], ["Hf", 0.8892, 0.1428, 0.8965], ["O", 0.2594, 0.7118, 0.8996], ["Hf", 0.8124, 0.4267, 0.8786], ["O", 0.3406, 0.1126, 0.9253], ["O", 0.7573, 0.8338, 0.8458], ["Hf", 0.6471, 0.1561, 0.5593], ["Ga", 0.2345, 0.8659, 0.9009], ["O", 0.976, 0.4979, 0.8961], ["Hf", 0.4868, 0.464, 0.8366], ["O", 0.4299, 0.9643, 0.5231]]}, "structure_after_r2scan": {"lattice_angstrom": [[12.012, 0.0, 0.0], [0.0, 12.012, 0.0], [0.0, 0.0, 31.687]], "sites_fractional": [["In", 0.9675, 0.9809, 0.4749], ["In", 0.2966, 0.2978, 0.4721], ["In", 0.0363, 0.4847, 0.4911], ["In", 0.195, 0.7731, 0.4953], ["In", 0.5308, 0.0133, 0.4727], ["In", 0.741, 0.246, 0.4601], ["In", 0.5304, 0.5182, 0.4577], ["In", 0.7655, 0.7577, 0.4764], ["P", 0.137, 0.385, 0.4302], ["As", 0.3808, 0.1284, 0.4298], ["P", 0.1196, 0.8793, 0.4312], ["As", 0.369, 0.6512, 0.4352], ["P", 0.6364, 0.3789, 0.4144], ["As", 0.8803, 0.1208, 0.421], ["P", 0.6323, 0.8721, 0.4271], ["As", 0.8898, 0.6164, 0.4335], ["In", 0.013, 0.2566, 0.38], ["In", 0.2469, 0.002, 0.3818], ["In", 0.0023, 0.7466, 0.3818], ["In", 0.2577, 0.5159, 0.3819], ["In", 0.5021, 0.2481, 0.3773], ["In", 0.744, 0.9979, 0.3773], ["In", 0.5019, 0.7512, 0.3807], ["In", 0.7635, 0.5167, 0.3775], ["P", 0.125, 0.125, 0.3317], ["As", 0.375, 0.375, 0.3317], ["P", 0.125, 0.625, 0.3317], ["As", 0.375, 0.875, 0.3317], ["P", 0.625, 0.125, 0.3317], ["As", 0.875, 0.375, 0.3317], ["P", 0.625, 0.625, 0.3317], ["As", 0.875, 0.875, 0.3317], ["In", 0.004, 0.0, 0.2843], ["In", 0.246, 0.25, 0.2843], ["In", 0.004, 0.5, 0.2843], ["In", 0.246, 0.75, 0.2843], ["In", 0.504, 0.0, 0.2843], ["In", 0.746, 0.25, 0.2843], ["In", 0.504, 0.5, 0.2843], ["In", 0.746, 0.75, 0.2843], ["P", 0.125, 0.375, 0.2369], ["As", 0.375, 0.125, 0.2369], ["P", 0.125, 0.875, 0.2369], ["As", 0.375, 0.625, 0.2369], ["P", 0.625, 0.375, 0.2369], ["As", 0.875, 0.125, 0.2369], ["P", 0.625, 0.875, 0.2369], ["As", 0.875, 0.625, 0.2369], ["In", 0.004, 0.25, 0.1895], ["In", 0.246, 0.0, 0.1895], ["In", 0.004, 0.75, 0.1895], ["In", 0.246, 0.5, 0.1895], ["In", 0.504, 0.25, 0.1895], ["In", 0.746, 0.0, 0.1895], ["In", 0.504, 0.75, 0.1895], ["In", 0.746, 0.5, 0.1895], ["P", 0.125, 0.125, 0.1421], ["As", 0.375, 0.375, 0.1421], ["P", 0.125, 0.625, 0.1421], ["As", 0.375, 0.875, 0.1421], ["P", 0.625, 0.125, 0.1421], ["As", 0.875, 0.375, 0.1421], ["P", 0.625, 0.625, 0.1421], ["As", 0.875, 0.875, 0.1421], ["In", 0.0027, 0.0011, 0.0964], ["In", 0.2444, 0.2505, 0.0948], ["In", 0.0021, 0.5024, 0.0945], ["In", 0.2505, 0.7415, 0.0945], ["In", 0.5101, 0.9968, 0.0929], ["In", 0.7434, 0.2508, 0.0958], ["In", 0.4994, 0.5021, 0.0915], ["In", 0.7447, 0.7497, 0.0928], ["P", 0.1164, 0.3722, 0.0466], ["As", 0.3666, 0.115, 0.0515], ["P", 0.1184, 0.866, 0.0515], ["As", 0.3618, 0.619, 0.0397], ["P", 0.6182, 0.3631, 0.0472], ["As", 0.8633, 0.1149, 0.049], ["P", 0.6268, 0.871, 0.0415], ["As", 0.8723, 0.6207, 0.0443], ["In", 0.0155, 0.2161, 0.0077], ["In", 0.2466, 0.9748, 0.0049], ["In", 0.9825, 0.7737, 0.0026], ["In", 0.238, 0.4736, 0.9931], ["In", 0.4813, 0.2408, 0.0019], ["In", 0.757, 0.9898, 0.9935], ["In", 0.4973, 0.7468, 0.9945], ["In", 0.7291, 0.498, 0.0024], ["O", 0.9164, 0.9799, 0.5987], ["Hf", 0.7546, 0.8667, 0.7027], ["O", 0.0948, 0.6406, 0.5129], ["O", 0.2183, 0.1003, 0.5516], ["Ga", 0.7127, 0.2856, 0.7091], ["Hf", 0.131, 0.0079, 0.8238], ["O", 0.3868, 0.8901, 0.9785], ["O", 0.7261, 0.2042, 0.7567], ["Ga", 0.4406, 0.9903, 0.9399], ["O", 0.8086, 0.1686, 0.5795], ["O", 0.8744, 0.7252, 0.586], ["O", 0.982, 0.7181, 0.8644], ["O", 0.7428, 0.7324, 0.9228], ["O", 0.8787, 0.8814, 0.9681], ["Hf", 0.1905, 0.2714, 0.5801], ["O", 0.1647, 0.9788, 0.7612], ["O", 0.7336, 0.2358, 0.8812], ["Hf", 0.7674, 0.4576, 0.5434], ["O", 0.2026, 0.2596, 0.8985], ["O", 0.6561, 0.1229, 0.4957], ["O", 0.1638, 0.4927, 0.9339], ["O", 0.1789, 0.9394, 0.6185], ["Hf", 0.0648, 0.2301, 0.7109], ["Hf", 0.101, 0.6231, 0.8993], ["Hf", 0.9812, 0.9773, 0.7366], ["O", 0.2955, 0.0803, 0.8391], ["Hf", 0.5796, 0.0031, 0.6363], ["O", 0.1638, 0.3516, 0.7349], ["Hf", 0.8129, 0.9582, 0.815], ["O", 0.6052, 0.6602, 0.8611], ["O", 0.1703, 0.947, 0.9404], ["Ga", 0.9962, 0.6533, 0.5618], ["O", 0.464, 0.5377, 0.9056], ["O", 0.1574, 0.1271, 0.9911], ["O", 0.1563, 0.5221, 0.8472], ["O", 0.5557, 0.298, 0.9422], ["Hf", 0.2165, 0.4322, 0.6776], ["O", 0.5579, 0.2814, 0.7028], ["O", 0.5932, 0.5753, 0.6529], ["O", 0.3674, 0.17, 0.7554], ["O", 0.3181, 0.1766, 0.6168], ["O", 0.3468, 0.3343, 0.6902], ["O", 0.7054, 0.5687, 0.5838], ["Hf", 0.8326, 0.4753, 0.7725], ["O", 0.3799, 0.8959, 0.8866], ["Hf", 0.764, 0.653, 0.6347], ["O", 0.5149, 0.746, 0.5855], ["O", 0.2913, 0.784, 0.5516], ["O", 0.5746, 0.9739, 0.9045], ["O", 0.3357, 0.9309, 0.7041], ["O", 0.5771, 0.8953, 0.6848], ["O", 0.0201, 0.7258, 0.9411], ["O", 0.8326, 0.7679, 0.7917], ["Hf", 0.4588, 0.2453, 0.6523], ["O", 0.7305, 0.4392, 0.7206], ["O", 0.8267, 0.5522, 0.8352], ["Ga", 0.6277, 0.8287, 0.8943], ["O", 0.9927, 0.1003, 0.5223], ["O", 0.9928, 0.1846, 0.9426], ["O", 0.6577, 0.9908, 0.5775], ["Ga", 0.1714, 0.803, 0.5886], ["O", 0.8149, 0.2681, 0.6649], ["O", 0.0955, 0.3348, 0.817], ["O", 0.638, 0.4501, 0.8697], ["O", 0.8809, 0.9657, 0.8833], ["O", 0.6351, 0.838, 0.7599], ["O", 0.6408, 0.3337, 0.546], ["Hf", 0.9383, 0.2505, 0.5487], ["Hf", 0.2904, 0.0322, 0.6546], ["O", 0.6519, 0.5567, 0.5039], ["O", 0.1623, 0.8715, 0.8504], ["Ga", 0.3028, 0.0355, 0.7492], ["O", 0.5476, 0.3229, 0.8], ["O", 0.4529, 0.082, 0.6701], ["O", 0.4154, 0.9684, 0.6037], ["O", 0.3035, 0.3187, 0.5379], ["Hf", 0.6213, 0.5685, 0.7162], ["Hf", 0.6714, 0.7316, 0.8076], ["O", 0.3456, 0.5542, 0.6594], ["O", 0.7384, 0.0267, 0.6655], ["O", 0.4772, 0.1855, 0.5489], ["Hf", 0.0959, 0.3816, 0.8796], ["O", 0.9827, 0.5584, 0.7776], ["Hf", 0.6152, 0.1542, 0.9168], ["Ga", 0.3446, 0.1959, 0.8758], ["Hf", 0.6755, 0.2086, 0.8142], ["O", 0.5426, 0.0898, 0.971], ["O", 0.5243, 0.8268, 0.838], ["O", 0.7307, 0.696, 0.6986], ["O", 0.0759, 0.3425, 0.5373], ["O", 0.979, 0.948, 0.8014], ["O", 0.8565, 0.8864, 0.5093], ["O", 0.8702, 0.3766, 0.5874], ["O", 0.2306, 0.553, 0.7315], ["Ga", 0.5948, 0.648, 0.5516], ["O", 0.9423, 0.2958, 0.871], ["O", 0.5945, 0.1696, 0.621], ["O", 0.215, 0.3935, 0.6181], ["Hf", 0.6347, 0.5864, 0.9173], ["Ga", 0.9009, 0.394, 0.6452], ["O", 0.7633, 0.4816, 0.9358], ["O", 0.0406, 0.3556, 0.6677], ["O", 0.8672, 0.5386, 0.6528], ["Hf", 0.4705, 0.9912, 0.8395], ["Hf", 0.7925, 0.8699, 0.5725], ["O", 0.4133, 0.601, 0.8264], ["O", 0.6837, 0.5867, 0.7757], ["O", 0.3665, 0.3677, 0.9766], ["Hf", 0.1817, 0.4607, 0.785], ["O", 0.8437, 0.33, 0.5041], ["O", 0.6854, 0.7707, 0.5339], ["Hf", 0.4701, 0.3648, 0.5476], ["O", 0.9307, 0.3434, 0.7504], ["Ga", 0.3729, 0.5869, 0.7163], ["O", 0.5977, 0.5955, 0.9804], ["Ga", 0.4672, 0.532, 0.6226], ["Hf", 0.1527, 0.1155, 0.9276], ["Hf", 0.9489, 0.2543, 0.8031], ["O", 0.4441, 0.3885, 0.4851], ["O", 0.7654, 0.0968, 0.9411], ["O", 0.481, 0.4855, 0.7335], ["O", 0.922, 0.8631, 0.6987], ["O", 0.8469, 0.1274, 0.8268], ["Hf", 0.0718, 0.0207, 0.5717], ["O", 0.9668, 0.0972, 0.6879], ["Hf", 0.8849, 0.8108, 0.9078], ["Ga", 0.3699, 0.0799, 0.5607], ["O", 0.3361, 0.4052, 0.7935], ["Ga", 0.4407, 0.3959, 0.9281], ["O", 0.6427, 0.0412, 0.8202], ["O", 0.0281, 0.146, 0.7661], ["O", 0.7389, 0.8265, 0.6327], ["Ga", 0.9283, 0.6641, 0.815], ["O", 0.5016, 0.1507, 0.8664], ["O", 0.5225, 0.7452, 0.9267], ["O", 0.1924, 0.1284, 0.6904], ["Hf", 0.8598, 0.1078, 0.639], ["O", 0.9122, 0.543, 0.5328], ["O", 0.4793, 0.5354, 0.563], ["O", 0.1003, 0.679, 0.6026], ["O", 0.0397, 0.1822, 0.5986], ["O", 0.7976, 0.3505, 0.8141], ["Ga", 0.4279, 0.8495, 0.5631], ["O", 0.0908, 0.8745, 0.5414], ["O", 0.4179, 0.9556, 0.7806], ["O", 0.3954, 0.3465, 0.8752], ["Hf", 0.4248, 0.7075, 0.8732], ["Hf", 0.4811, 0.8606, 0.7322], ["O", 0.4683, 0.3751, 0.6131], ["O", 0.0576, 0.095, 0.8721], ["Hf", 0.431, 0.3165, 0.7499], ["O", 0.4693, 0.6993, 0.7265], ["O", 0.8144, 0.9794, 0.7509], ["Hf", 0.8869, 0.1336, 0.8952], ["O", 0.2582, 0.7058, 0.8996], ["Hf", 0.815, 0.4237, 0.8768], ["O", 0.3357, 0.1059, 0.9268], ["O", 0.7414, 0.8386, 0.8544], ["Hf", 0.6495, 0.1603, 0.5592], ["Ga", 0.2342, 0.8605, 0.9001], ["O", 0.9748, 0.4934, 0.8957], ["Hf", 0.485, 0.4533, 0.8387], ["O", 0.4286, 0.964, 0.5225]]}, "definitions": "The barrier for holes is the channel's valence edge less the insulator's, and that for electrons is the insulator's conduction edge less the channel's. By our own rule, the glass's valence edge passes over one filled level for every 20 anions, which in oxides usually puts it 0.2 to 0.7 eV under the highest, and with nitrogen can put it further. Its conduction edge passes over up to as many empty levels that are spread over fewer than ten atoms.", "run_times": ["r²SCAN and HSE06 on the channel's crystal in our DFT code (8 atoms): 118 s on 16 vCPUs (AMD EPYC).", "melt, quench and vibrations of the glass with PET-MAD, 6 runs (114 atoms): 1,248 to 3,515 s each on 4 vCPUs (AMD EPYC, Intel Xeon).", "r²SCAN relaxation of the glass in our DFT code, 6 runs (114 atoms): 141 to 385 s each on 16 vCPUs (AMD EPYC).", "levels of the glass in our DFT code, once with HSE06 and twice with dielectric-dependent PBE0, 6 runs (114 atoms): 635 to 1,113 s each on 16 vCPUs (AMD EPYC, Intel Xeon).", "melt and quench of the insulator on the channel with PET-MAD, 10 runs (251 atoms): 736 to 4,495 s each on 16 vCPUs (AMD EPYC, Intel Xeon).", "r²SCAN relaxation of the stack in our DFT code, 10 runs (251 atoms): 392 to 1,135 s each on 16 vCPUs (AMD EPYC, Intel Xeon)."]}